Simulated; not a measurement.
{"formula": "HgZn2Se3", "space_group": "Cc", "property": "point defect", "of": {"defect": "F on Se's site", "site": ["Se", "4a", 0.1405, 0.0947, 0.3961]}, "method": {"name": "r²SCAN+rVV10 supercell at one k-point, searched from several starting structures in PBEsol, corrected for its size, and set against HSE06's band edges", "program": "VASP 6.6.1, with our DFT code for the band edges and the permittivity, and pydefect 0.10.1 for the correction", "known_error": "Twenty donors' levels were 0.15 eV from measured ones on average, but the seven deeper than 0.1 eV were 0.4 off and the worst 1.4; formation energies were 0.5 eV off for Schottky and Frenkel pairs, nearly all in halides, and a like calculation of neutral oxygen vacancies was 0.8 eV off."}, "notes": ["Charges from +1 to −1 were calculated, in a supercell of 48 atoms whose images lie 10.8 Å apart. There, at one mean-value k-point, away from Γ, VASP relaxed 14 defect structures with PBEsol, and then, with r²SCAN+rVV10, the best at each charge that the defect held. A relaxation stops, often at its first step in the second functional, once it is predicted to gain under 4 meV more in the first or 8 meV in the second, and that gain is counted. One that runs out of steps may have up to 50 meV left. The size correction (after Kumagai and Oba) uses a static permittivity of 12.6 to 13.4 by axis. Of three sites it is on the one that is lowest at a charge of +1, by 0.41 and 0.47 eV in PBEsol. Its other charges were started only there, and on another site its levels may differ.", "F₂ is taken as no richer than at 1000 K and 1 bar, and all else is at 0 K.", "Only the nearest neighbours are listed, so longer bonds may be left out.", "The remaining notes are on the crystal's structure and ground state.", "Without spin–orbit coupling, a narrow gap in r²SCAN+rVV10 of a compound of Sb, Te, Hg or Tl can be too wide as well as too narrow.", "With spin–orbit coupling a gap in r²SCAN+rVV10 is usually too narrow, so it needn't be nearer the real one than the gap without."], "values": {"host_band_gap_eV": 1.44, "stable_charges": [1, -1], "transition_levels": [{"charges": "+1/-1", "above_valence_band_eV": 1.01, "below_conduction_band_eV": 0.43}], "formation_energy_with_fermi_level_at_valence_band_top_eV": {"+1": 0.23, "0": 1.6, "-1": 2.25}, "formation_energy_with_fermi_level_in_mid_gap_eV": 0.95, "growth_for_these_energies": {"favours_the_defect": "most", "chemical_potentials_from_elements_at_0_K_eV": {"F": -3.35, "Se": -0.51}, "in_equilibrium_with": ["the phases into which the crystal would decompose, in its place", "elemental Hg", "solid HgSe from the Materials Project", "solid ZnSe from the Materials Project", "solid ZnF₂ from the Materials Project"]}, "capture_of_a_carrier": {"charge_before": 0, "captures": "electron", "zero_phonon_line_eV": 0.79, "relaxation_energy_eV": 0.48, "mean_phonon_energy_meV": 17, "huang_rhys_factor": 28.0, "classical_barrier_to_nonradiative_capture_eV": 0.05, "emission_peak_if_radiative_eV": null, "emission_width_at_300_K_eV": null}}, "structure": {"cell": {"a": 7.094, "b": 12.335, "c": 7.073, "beta": 109.09}, "sites": [["Hg", "4a", 0, 0.0873, 0], ["Zn", "4a", 0.0025, 0.417, 0.0037], ["Zn", "4a", 0.0034, 0.2545, 0.5056], ["Se", "4a", 0.1055, 0.4184, 0.3698], ["Se", "4a", 0.1379, 0.2629, 0.8726], ["Se", "4a", 0.1405, 0.0947, 0.3961]], "relaxed_in": "r²SCAN+rVV10", "starting_structure": "a calculated one from the Alexandria database"}, "ground_state": {"method": "r²SCAN+rVV10", "program": "our DFT code", "energy_above_hull_meV_per_atom": 15, "magnetic_order": "none"}, "notes_on_the_results": {"notes": ["Aligned by the mean electrostatic potential, HSE06's valence-band top lies 0.29 eV below r²SCAN+rVV10's, and its conduction-band bottom 0.28 eV above r²SCAN+rVV10's, whose gap is 0.87 eV with the supercell's settings. These values leave out spin–orbit coupling, which narrows the ground state's gap by 0.11 eV. Unless it is said below, a deep level stays put while those edges move, so its depth changes by that edge's shift.", "The level (+1/−1) takes more than one electron at once (negative U), and there the charge 0 lies 0.36 eV higher.", "At a charge of +1, it has 2 Zn at 2.00 Å, where Se had 2 Zn at 2.43 Å and 2 Hg at 2.65 Å (of which 2 Hg are now 3.40 to 3.59 Å away), and lies 0.6 Å off the site. At a charge of −1, it has 2 Zn at 1.99 Å, where Se had 2 Zn at 2.43 Å and 2 Hg at 2.65 Å (of which 2 Hg are now 2.93 to 3.03 Å away), and lies 1.2 Å off the site, and 2 Hg atoms have moved 0.7 to 0.8 Å towards the defect's site.", "These energies put the crystal 15 meV per atom above its competing phases of other formulas, which is within the functional's error, so it is taken as level with them, which narrows the chemical potentials' range or fixes them.", "At a charge of 0 the defect can capture an electron from the conduction-band bottom, which frees 0.79 eV. The atoms then move, by 6.7 amu^½ Å in mass-weighted distance, and give 0.48 eV to phonons, so the emission peaks at 0.30 eV. Of that relaxation, 0.10 eV is the correction for the cell's size, mostly for the ions' polarisation beyond it. The motion and its forces are only those within the cell. By the forces that set off that motion, the phonons' mean energy is 17 meV, and so the Huang–Rhys factor is 28. That makes the band 0.21 eV wide at half its height in the cold, and 0.38 eV at 300 K. The two states' parabolas cross 0.05 eV up, which is the classical barrier to capture without light. Any error in HSE06's gap passes into these energies. This capture is at the level (0/−1), 0.65 eV above the valence-band top and 0.79 eV below the conduction-band bottom. That isn't among the levels above, since the state at a charge of 0 misses being stable by 0.36 eV where it comes nearest. In that state, with one unpaired electron and 58% of the atoms' spin on two Hg and two Se, it has 2 Zn at 2.03 Å, where Se had 2 Zn at 2.43 Å and 2 Hg at 2.65 Å (of which 2 Hg are now 2.86 to 2.93 Å away), and lies 0.8 Å off the site. Stiff modes rule the phonons' mean energy, so the Huang–Rhys factor is a lower bound. By these energies so much of what the capture frees goes to phonons that it would hardly give light, so its peak and width are only for information. In our tests in GaN, this method's emission peaks were 0.15 to 0.9 eV too low."]}, "run_times": {"this_property": ["Our DFT code, r²SCAN single point, 2 runs (12 atoms): 14 s (36 k-points) and 34 s (135 k-points) on 4 vCPUs (AMD EPYC).", "Our DFT code, r²SCAN single point with band energies (12 atoms, 100 k-points, bands at 150 k-points): 22 s on 16 vCPUs (AMD EPYC).", "Our DFT code, r²SCAN single point with band energies, 2 runs (12 atoms): 22 s (4×4×4 k-mesh, bands at 4 k-points) and 26 s (100 k-points, bands at 5 k-points) on 4 vCPUs (AMD EPYC).", "Our DFT code, HSE06 single point (12 atoms, 4×4×4 k-mesh): 2.6 min on 16 vCPUs (AMD EPYC).", "Our DFT code, r²SCAN DFPT Γ-point phonons, permittivity and Born charges with their ground state (12 atoms, 100 k-points, further k-points of its own for the field's response): 3.1 min on 16 vCPUs (AMD EPYC).", "pydefect, finite-size charge corrections, 15 runs: 2 to 3 s each on 4 vCPUs, summing to 35 s.", "Its runs, timed or not, include those on the perfect crystal, and any on an element, but not those behind its hull of competing phases."]}}